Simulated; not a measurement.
{"material": "amorphous SiO₂/largely crystalline HfO₂ with an oxide layer of 75% Sr and 25% Te", "family": "dipole layers between amorphous silica and largely crystalline hafnia", "design": {"dopant": "Te", "codopant": "Sr", "share": 75}, "added_cations_1e14_per_cm2": {"Sr": 5.44, "Te": 1.81}, "method": "Learned potentials made this structure. NEP89 quenched the two films, and PET-MAD relaxed them, and then, with every mass set to 25 u, melted the middle of the stack at 5000 K, held it at 3200 K for 4.5 ps, cooled it to 1400 K in 9 ps and then to 100 K, and relaxed it. r²SCAN at 500 eV (PAW, Γ point, dipole correction) then relaxed it for up to 12 steps, towards 0.12 eV/Å. Atoms tagged 0 stayed where the potentials put them, and those tagged 2 moved as one body. The undoped stacks' and crystalline oxides' values were calculated beforehand in the DFT code, with the same PAW files. A threshold shift is the vacuum step of a blank, which is the same stack with a layer of HfO₂, less this stack's.", "check_against_measurements": "This method missed its check: for six elements, differences between mean shifts were 0.32 V off, where 0.25 was allowed and predicting no change gives 0.44. That supports a large change's direction, and not its size. The other quantities are unchecked. Measured with Sr alone, in other stacks: the most negative of five caps of unknown dose (Kirsch et al., Applied Physics Letters, 2008), whose shifts were 0.25 to 0.6 V in size (Sivasubramani et al., VLSI Symposium 2007). No measured shift was compared for Te.", "limits": "There is no silicon channel, gate metal or fixed charge, and the layer was put at the interface by hand. The potentials have no explicit long-range electrostatics. PET-MAD's energies favour large dipoles more than r²SCAN's do, so it probably exaggerates differences between layers. The slab's free faces can set its gap. The melt's height is fixed by an assumed volume for each oxide, which the added thickness mostly repeats.", "note": "This is one small glass. Its step scatters from glass to glass by 0.6 to 1.2 V, depending on the layer, so only the mean of many is a prediction. A state's shares are as the DFT code divides it among the atoms, and another division would give other shares.", "zero_of_the_shifts": "The blank only adds HfO₂ to HfO₂, which should shift nothing, yet its vacuum step lies 0.26 ± 0.05 V from that of the stack with no layer, for an unknown cause. So the zero of these shifts is unsure by about that much, and those from the blank were mostly more negative than the measured ones.", "threshold_shift_of_all_cells_V": {"mean": -1.175, "standard_error": 0.09, "cells": 128, "mean_from_the_stack_with_no_layer": -0.911}, "r2SCAN": {"vacuum_step_hafnia_less_silica_eV": 0.354, "slab_gap_eV": 3.677, "highest_filled_state_shares": {"Si": 0.0, "O": 0.94, "Hf": 0.04, "Sr": 0.0, "Te": 0.01}, "lowest_empty_state_shares": {"Si": 0.05, "O": 0.5, "Hf": 0.13, "Sr": 0.03, "Te": 0.29}, "threshold_shift_V": -1.881, "largest_force_left_eV_per_angstrom": 0.282, "dopants": {"Sr": {"effective_coordination_number": 4.88, "oxygen_bond_angstrom": 2.509, "share_of_its_oxygens_on_Si": 0.58, "share_of_its_oxygens_on_Hf": 0.5}, "Te": {"effective_coordination_number": 3.74, "oxygen_bond_angstrom": 1.978, "share_of_its_oxygens_on_Si": 0.12, "share_of_its_oxygens_on_Hf": 0.88}}, "Si_O_Si_bridges": 43, "oxygens_on_one_Si": 10, "O_O_bonds": 0}, "structure_from_the_learned_potentials": {"cell_angstrom": [10.5, 10.5, 30.0], "elements": "Si Si O O Si O Si O Si Si O O O O O O Si O O Si O O Si O O O O O Si O O O O Si O O Si Si O O Si O Si Si O O Si Si O O O O O O Si O O O O O O O Si O O Si O Si Si O O Si O O O Hf Hf O Hf Hf O Hf Hf O O O O O O Hf O O O O O O O O O Hf Hf O O O Hf Hf O O O Hf O O O O Hf O Hf O O Hf Hf O Hf Hf Hf Hf O O O O O Hf O Hf O O O O O Hf O O O Hf O O O O O Sr O Sr Te O Te Sr O Sr O Sr Sr O", "tags": "101011110001111000100001101100000001100111100011101010011100011000010001112212221112122122111221222121121112122221211122121121211122221121211122111111111111111111", "positions_angstrom": [[3.602, 1.93, 15.196], [3.743, 7.962, 6.513], [7.885, 6.332, 12.842], [6.683, 7.696, 8.408], [9.866, 4.722, 10.836], [1.218, 7.82, 9.858], [6.656, 9.884, 12.327], [2.718, 5.636, 9.579], [7.82, 4.75, 7.566], [2.595, 2.684, 7.842], [5.491, 1.182, 6.679], [8.051, 0.1, 12.504], [5.446, 6.314, 16.117], [5.558, 0.335, 13.1], [3.052, 9.852, 13.073], [7.615, 5.301, 9.084], [2.109, 6.927, 8.822], [10.08, 1.79, 8.678], [6.366, 6.868, 10.785], [6.416, 6.373, 9.292], [4.412, 10.348, 8.641], [3.906, 3.559, 8.161], [4.159, 0.345, 7.105], [6.209, 9.938, 10.721], [10.366, 5.548, 12.231], [9.396, 4.462, 7.402], [2.959, 4.613, 12.81], [4.185, 0.97, 11.033], [6.806, 7.455, 6.796], [1.114, 6.364, 7.69], [6.284, 1.548, 9.175], [2.072, 2.208, 9.278], [2.573, 7.153, 5.66], [4.028, 4.717, 9.282], [5.128, 5.672, 8.629], [0.562, 3.692, 10.501], [10.096, 7.5, 9.758], [6.64, 1.864, 7.61], [7.368, 5.939, 6.54], [5.542, 3.55, 13.066], [2.599, 9.663, 14.724], [2.412, 2.953, 15.529], [9.402, 6.856, 12.605], [9.496, 8.738, 6.868], [3.752, 9.564, 6.213], [1.523, 3.654, 7.169], [4.035, 0.6, 12.633], [0.602, 2.134, 9.946], [4.594, 4.246, 10.734], [0.493, 5.216, 5.473], [8.584, 3.916, 11.192], [6.892, 3.44, 7.333], [3.345, 0.358, 15.558], [9.544, 8.254, 8.429], [1.056, 6.641, 6.098], [9.937, 5.905, 9.724], [9.463, 7.9, 11.233], [0.525, 1.264, 11.28], [3.296, 7.754, 8.077], [2.926, 1.389, 6.951], [8.011, 1.134, 7.213], [1.019, 9.803, 14.796], [4.518, 4.544, 12.406], [10.473, 7.84, 5.915], [5.292, 7.533, 6.18], [9.605, 1.288, 7.184], [10.063, 10.273, 6.803], [5.248, 0.424, 9.88], [0.107, 3.94, 6.465], [7.954, 8.522, 6.326], [10.096, 2.412, 6.076], [6.413, 6.875, 12.389], [4.703, 0.612, 18.882], [8.036, 8.094, 16.864], [1.921, 4.061, 22.71], [8.64, 0.56, 24.092], [1.622, 7.513, 19.925], [4.639, 7.566, 22.517], [3.394, 0.562, 24.102], [6.055, 2.312, 22.992], [0.456, 2.34, 20.91], [3.712, 7.004, 16.857], [10.179, 4.195, 20.394], [9.891, 4.065, 22.506], [3.218, 3.137, 20.202], [9.89, 0.563, 22.51], [4.69, 2.316, 24.468], [8.903, 9.677, 20.239], [4.64, 0.566, 22.514], [0.807, 5.812, 22.992], [0.735, 5.84, 20.883], [2.085, 7.814, 17.951], [10.212, 7.421, 19.053], [9.888, 7.564, 22.507], [1.92, 7.564, 22.712], [4.686, 8.797, 17.486], [9.938, 2.315, 24.466], [7.498, 9.313, 24.516], [7.497, 5.808, 24.521], [6.824, 6.794, 17.539], [6.054, 9.312, 22.994], [5.931, 2.436, 20.837], [0.857, 9.136, 20.889], [2.247, 2.313, 24.527], [5.074, 7.606, 20.383], [0.092, 0.448, 20.228], [3.455, 1.847, 13.514], [2.248, 9.313, 24.526], [2.228, 0.609, 19.798], [3.392, 7.563, 24.104], [7.169, 0.562, 22.7], [4.64, 4.07, 22.516], [1.92, 0.563, 22.714], [10.07, 0.919, 18.328], [0.807, 2.312, 22.995], [5.76, 5.562, 20.778], [8.899, 7.675, 20.438], [4.912, 6.562, 18.569], [9.939, 9.309, 24.466], [8.643, 7.559, 24.093], [9.378, 2.635, 17.692], [7.496, 2.31, 24.515], [4.003, 1.415, 20.566], [7.006, 4.069, 20.03], [0.806, 9.312, 22.995], [1.393, 4.292, 16.656], [7.17, 4.063, 22.702], [5.491, 3.675, 18.485], [4.942, 2.277, 15.993], [7.443, 2.191, 17.153], [7.166, 7.56, 22.708], [3.392, 4.062, 24.103], [9.938, 5.81, 24.463], [8.643, 4.06, 24.091], [2.999, 5.059, 17.734], [3.125, 8.203, 15.188], [4.689, 5.813, 24.478], [5.054, 6.103, 12.791], [2.246, 5.813, 24.523], [3.936, 4.808, 19.503], [1.443, 5.944, 15.671], [7.103, 7.606, 19.456], [4.691, 9.315, 24.472], [6.052, 5.81, 22.999], [10.243, 3.262, 16.014], [5.894, 9.316, 20.94], [3.426, 8.81, 19.894], [7.583, 4.911, 17.875], [8.518, 5.427, 20.528], [7.038, 2.423, 11.764], [0.294, 4.041, 18.429], [10.41, 8.006, 16.427], [3.268, 9.91, 18.29], [3.217, 6.354, 20.483], [6.248, 3.612, 16.694], [1.216, 3.093, 13.107], [8.631, 2.948, 19.646], [10.312, 9.93, 12.672], [10.147, 7.649, 13.744], [7.05, 10.166, 18.759], [2.134, 6.723, 13.469], [6.393, 8.405, 12.889]]}, "structure_after_r2SCAN": {"cell_angstrom": [10.5, 10.5, 30.0], "elements": "Si Si O O Si O Si O Si Si O O O O O O Si O O Si O O Si O O O O O Si O O O O Si O O Si Si O O Si O Si Si O O Si Si O O O O O O Si O O O O O O O Si O O Si O Si Si O O Si O O O Hf Hf O Hf Hf O Hf Hf O O O O O O Hf O O O O O O O O O Hf Hf O O O Hf Hf O O O Hf O O O O Hf O Hf O O Hf Hf O Hf Hf Hf Hf O O O O O Hf O Hf O O O O O Hf O O O Hf O O O O O Sr O Sr Te O Te Sr O Sr O Sr Sr O", "tags": "101011110001111000100001101100000001100111100011101010011100011000010001112212221112122122111221222121121112122221211122121121211122221121211122111111111111111111", "positions_angstrom": [[3.654, 2.106, 14.974], [3.743, 7.962, 6.513], [7.809, 6.403, 12.882], [6.683, 7.696, 8.408], [9.825, 4.74, 10.819], [1.207, 7.799, 9.871], [6.527, 9.956, 12.316], [2.721, 5.641, 9.576], [7.82, 4.75, 7.566], [2.595, 2.684, 7.842], [5.491, 1.182, 6.679], [7.893, 0.23, 12.456], [5.112, 6.854, 15.518], [5.395, 0.399, 13.03], [2.845, 10.07, 12.797], [7.615, 5.301, 9.084], [2.109, 6.927, 8.822], [10.08, 1.79, 8.678], [6.418, 6.892, 10.774], [6.416, 6.373, 9.292], [4.412, 10.348, 8.641], [3.906, 3.559, 8.161], [4.159, 0.345, 7.105], [6.094, 9.91, 10.71], [10.281, 5.604, 12.2], [9.396, 4.462, 7.402], [2.853, 4.708, 12.694], [4.188, 1.14, 10.907], [6.806, 7.455, 6.796], [1.114, 6.364, 7.69], [6.284, 1.548, 9.175], [2.072, 2.208, 9.278], [2.573, 7.153, 5.66], [4.028, 4.717, 9.282], [5.128, 5.672, 8.629], [0.536, 3.746, 10.438], [10.072, 7.494, 9.755], [6.64, 1.864, 7.61], [7.368, 5.939, 6.54], [5.49, 3.794, 13.147], [2.398, 9.95, 14.451], [2.425, 3.05, 15.375], [9.332, 6.908, 12.595], [9.496, 8.738, 6.868], [3.752, 9.564, 6.213], [1.523, 3.654, 7.169], [3.921, 0.759, 12.472], [0.593, 2.184, 9.935], [4.596, 4.247, 10.729], [0.493, 5.216, 5.473], [8.564, 3.901, 11.173], [6.892, 3.44, 7.333], [3.356, 0.518, 15.24], [9.544, 8.254, 8.429], [1.056, 6.641, 6.098], [9.911, 5.91, 9.694], [9.386, 7.914, 11.188], [0.482, 1.33, 11.262], [3.296, 7.754, 8.077], [2.926, 1.389, 6.951], [8.011, 1.134, 7.213], [0.849, 10.3, 14.568], [4.419, 4.658, 12.375], [10.473, 7.84, 5.915], [5.292, 7.533, 6.18], [9.605, 1.288, 7.184], [10.063, 10.273, 6.803], [5.238, 0.462, 9.857], [0.107, 3.94, 6.465], [7.954, 8.522, 6.326], [10.096, 2.412, 6.076], [6.344, 6.95, 12.381], [4.433, 1.023, 18.371], [7.744, 8.787, 16.359], [1.682, 4.487, 22.157], [8.402, 0.986, 23.539], [1.409, 7.913, 19.514], [4.4, 7.991, 21.963], [3.155, 0.988, 23.548], [5.816, 2.737, 22.438], [0.168, 2.756, 20.344], [3.388, 7.106, 16.466], [9.963, 4.623, 19.826], [9.653, 4.49, 21.953], [2.98, 3.452, 19.753], [9.652, 0.989, 21.956], [4.451, 2.741, 23.915], [8.66, 10.094, 19.684], [4.401, 0.992, 21.961], [0.569, 6.238, 22.438], [0.557, 6.21, 20.342], [1.913, 8.107, 17.556], [9.996, 7.837, 18.59], [9.65, 7.989, 21.954], [1.681, 7.99, 22.158], [4.638, 9.096, 17.272], [9.699, 2.74, 23.913], [7.259, 9.739, 23.962], [7.259, 6.234, 23.968], [6.504, 7.404, 16.893], [5.816, 9.738, 22.44], [5.709, 2.839, 20.345], [0.61, 9.575, 20.367], [2.009, 2.738, 23.974], [4.879, 8.036, 19.78], [-0.168, 0.856, 19.676], [3.419, 2.058, 13.293], [2.01, 9.738, 23.973], [1.913, 1.003, 19.202], [3.154, 7.988, 23.55], [6.931, 0.988, 22.147], [4.401, 4.495, 21.963], [1.681, 0.988, 22.16], [9.798, 1.282, 17.746], [0.568, 2.738, 22.442], [5.6, 6.012, 20.296], [8.615, 8.099, 19.914], [4.721, 6.799, 18.067], [9.7, 9.734, 23.913], [8.405, 7.984, 23.54], [9.264, 3.031, 17.068], [7.258, 2.735, 23.962], [3.629, 1.69, 20.062], [6.83, 4.41, 19.705], [0.568, 9.737, 22.442], [1.416, 4.495, 16.313], [6.931, 4.488, 22.148], [5.532, 4.132, 18.083], [4.983, 2.444, 15.746], [7.409, 2.864, 16.363], [6.928, 7.986, 22.155], [3.154, 4.488, 23.549], [9.7, 6.235, 23.91], [8.404, 4.485, 23.538], [2.913, 5.219, 17.452], [2.81, 8.476, 14.902], [4.451, 6.239, 23.925], [4.906, 6.256, 12.64], [2.008, 6.238, 23.969], [3.854, 5.131, 19.259], [1.744, 6.111, 15.319], [6.876, 8.017, 18.887], [4.453, 9.74, 23.919], [5.814, 6.236, 22.446], [10.301, 3.544, 15.409], [5.686, 9.742, 20.382], [3.178, 9.265, 19.49], [7.396, 5.585, 16.892], [8.327, 5.846, 20.005], [6.926, 2.543, 11.884], [0.109, 4.421, 17.879], [10.134, 8.533, 16.186], [3.13, 10.198, 17.796], [3.043, 6.747, 19.99], [6.064, 4.184, 16.202], [1.058, 3.149, 13.17], [8.395, 3.438, 18.955], [10.124, 10.039, 12.526], [10.098, 7.765, 13.675], [6.823, 10.605, 18.175], [2.156, 6.926, 13.104], [6.331, 8.475, 12.884]]}, "run_times": ["melt and quench of 2 cells with the learned potential PET-MAD, 64 runs (162 atoms): 2,706 to 5,179 s each on 4 vCPUs (AMD EPYC, Intel Xeon).", "r²SCAN relaxation, 128 runs (162 atoms): 121 to 1,333 s each on 16 vCPUs (AMD EPYC, Intel Xeon).", "HSE06 single point, 4 runs (162 atoms): 609 to 1,243 s each on 16 vCPUs (AMD EPYC, Intel Xeon)."]}